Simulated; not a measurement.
{"formula": "Sr3Pt3Ga8", "space_group": "Immm", "property": "plasma frequency and Fermi velocity", "method": {"name": "r²SCAN", "program": "The DFT code and BoltzTraP2 26.3.1", "known_error": "In our tests on 28 metals, its plasma frequencies missed the measured ones by 13% in the median and were mostly too high, most of all in the magnets Fe and FeSn, at 1.7 and 2.6 times the measured."}, "notes": ["BoltzTraP2 interpolated the bands from 901 irreducible k-points. The sums over the Fermi surface are at 300 K, without spin–orbit coupling. The plasma frequency is Drude's, unscreened. All electrons are taken to have one mean free path λ, which isn't calculated. Correlations that make electrons heavier are left out."], "values": {"plasma_frequency_eV": 3.5, "rms_fermi_velocity_1e5_m_per_s": 6.5, "resistivity_times_mean_free_path_1e-16_ohm_m2": 27.3, "lowest_plasma_frequency_eV": 3.22, "highest_plasma_frequency_eV": 3.92, "resistivity_times_mean_free_path_along_best_axis_1e-16_ohm_m2": 20.0, "resistivity_times_mean_free_path_along_worst_axis_1e-16_ohm_m2": 34.1}, "structure": {"cell": {"a": 4.364, "b": 10.405, "c": 12.603}, "sites": [["Sr", "2a", 0, 0, 0], ["Sr", "4i", 0, 0, 0.3287], ["Pt", "2d", 0.5, 0, 0.5], ["Pt", "4h", 0, 0.2537, 0.5], ["Ga", "8l", 0, 0.287, 0.1136], ["Ga", "8l", 0, 0.3543, 0.3186]], "relaxed_in": "r²SCAN", "starting_structure": "a calculated one from the Alexandria database"}, "ground_state": {"method": "r²SCAN", "program": "dft", "energy_above_hull_meV_per_atom": 97, "magnetic_order": "none"}, "notes_on_the_results": {"notes": ["The plasma frequency is 3.92 eV along a, 3.33 along b and 3.22 along c, with a root mean square of 3.50. On their own k-mesh, these sums have 0.23 states per eV and atom at the Fermi level.", "The resistivity times λ is 20.0 × 10⁻¹⁶ Ω m² along a, 32.6 along b and 34.1 along c, with a harmonic mean of 27.3."]}, "run_times": {"this_property": ["r²SCAN single point with band energies, 7 runs (14 atoms, 160 k-points): from 16 s (bands at 54 k-points) to 69 s (bands at 320 k-points) on 16 vCPUs (Intel Xeon), summing to 4.8 min.", "BoltzTraP2, band interpolation and Boltzmann transport, 4 runs (14 atoms, 7 bands): from 4 s (54 irreducible k-points) to 6 s (901 irreducible k-points) on 4 vCPUs (AMD EPYC), summing to 20 s.", "Together these used 79 vCPU-minutes."]}}